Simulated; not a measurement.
{"formula": "Mg3MnPd12", "space_group": "P4/mmm", "property": "electric field gradients and quadrupole couplings", "method": {"name": "r²SCAN", "program": "our DFT code", "known_error": "In our tests on 74 crystals, none a known magnet or with a U, 83 quadrupole couplings lay typically 10% from the measured ones, but small ones can be far off, and in four salts with nearly degenerate d orbitals Fe's Mössbauer splittings were mostly 1.6 to 3 times too large."}, "notes": ["The gradients are for atoms at rest. Vzz is the tensor's principal value of largest size. A coupling is the size of eQVzz/h, for the isotope's tabulated quadrupole moment Q (Stone, IAEA, INDC(NDS)-0833, 2021). A site's number counts its element's sites in the structure's order.", "The gradients are those of the magnetic state, whose order, uneven filling of the orbitals or slight distortion can give a site a gradient or an asymmetry that the structure's symmetry forbids. Where it makes a site's atoms differ, the largest is given. An NQR line leaves out the hyperfine field of that order, which would split it.", "The remaining notes are on the crystal's structure and ground state.", "A non-collinear magnetic order, of which none was calculated, may be lower.", "r²SCAN can give a metal moments that are too large, or that the real one lacks, and can choose the wrong order."], "caution": "Some of these results are doubtful; see the notes after them.", "structure": {"cell": {"a": 3.919, "c": 15.731}, "sites": [["Mg", "1a", 0, 0, 0], ["Mg", "2g", 0, 0, 0.2509], ["Mn", "1b", 0, 0, 0.5], ["Pd", "1c", 0.5, 0.5, 0], ["Pd", "1d", 0.5, 0.5, 0.5], ["Pd", "2h", 0.5, 0.5, 0.2514], ["Pd", "4i", 0, 0.5, 0.1257], ["Pd", "4i", 0, 0.5, 0.3772]], "relaxed_in": "r²SCAN", "starting_structure": "a calculated one from the Alexandria database"}, "values": {"sites": {"Mg1": {"Vzz_1e21_V_per_m2": 0.02}, "Mg2": {"Vzz_1e21_V_per_m2": 0.01}, "Mn": {"Vzz_1e21_V_per_m2": -0.27, "asymmetry": 0.0, "Vzz_axis": "along c", "isotope": "55Mn", "quadrupole_coupling_size_MHz": 2.18, "highest_NQR_line_MHz": 0.654}, "Pd1": {"Vzz_1e21_V_per_m2": -4.62, "asymmetry": 0.0, "isotope": "105Pd", "quadrupole_coupling_size_MHz": 73.8, "highest_NQR_line_MHz": 22.1}, "Pd2": {"Vzz_1e21_V_per_m2": -2.19, "asymmetry": 0.0, "isotope": "105Pd", "quadrupole_coupling_size_MHz": 34.9, "highest_NQR_line_MHz": 10.5}, "Pd3": {"Vzz_1e21_V_per_m2": -4.13, "asymmetry": 0.0, "isotope": "105Pd", "quadrupole_coupling_size_MHz": 65.9, "highest_NQR_line_MHz": 19.8}, "Pd4": {"Vzz_1e21_V_per_m2": -4.19, "asymmetry": 0.18, "isotope": "105Pd", "quadrupole_coupling_size_MHz": 66.8, "highest_NQR_line_MHz": 19.9}, "Pd5": {"Vzz_1e21_V_per_m2": -3.06, "asymmetry": 0.28, "isotope": "105Pd", "quadrupole_coupling_size_MHz": 48.8, "highest_NQR_line_MHz": 14.4}}}, "ground_state": {"method": "r²SCAN", "program": "our DFT code", "energy_above_hull_meV_per_atom": 8, "magnetic_order": "ferromagnetic", "kind_of_order_is_decided_in_this_method": false}, "notes_on_the_results": {"notes": ["At Mn, a coarser mesh of k-points changes the gradient by 7%.", "By Löwdin's projections, Mn's d orbitals hold 5.42 electrons, and dxy + dx²−y² − (dxz + dyz)/2 − dz² is −0.01, with z along the axis of Vzz. These counts move charge from anions to cations, so they compare only between sites with like neighbours, and to about 0.03 electron. A positive imbalance makes Vzz more positive, but uneven p orbitals, which aren't counted, often outweigh it.", "The gradient at Pd1, Pd2, Pd3, Pd4 and Pd5 is what is left of large parts that cancel. In our repeats of gradients over 0.3 × 10²¹ V/m² that passed our other checks, our DFT code's and VASP's sizes differed by over a quarter at 3 of 36 sites of Pd and 12 of 55 of Pt.", "At Mg1, Mg2, Pd1, Pd2, Pd3, Pd4 and Pd5, a coarser mesh of k-points may change the gradient by up to a quarter, or by 0.04 × 10²¹ V/m² where it is small.", "At Mg1 the asymmetry comes out as 0.00, and 25Mg's coupling and highest NQR line as 0.114 and 0.034 MHz. Only Vzz is given as a value, and it shows only that the gradient is near zero, since in a metal so small a one may be mostly the k-mesh's noise.", "At Mg2 the asymmetry comes out as 0.00, and 25Mg's coupling and highest NQR line as 0.06 and 0.018 MHz. Only Vzz is given as a value, and it shows only that the gradient is near zero, since in a metal so small a one may be mostly the k-mesh's noise.", "The remaining notes are on the crystal's structure and ground state.", "The magnetic order is undecided, since the lowest states are too close to rank with confidence."]}, "run_times": {"this_property": ["Our DFT code, r²SCAN single point with electric field gradients, 2 runs (16 atoms, spin-polarised): 43 s (768 k-points) and 49 s (392 k-points) on 16 vCPUs (AMD EPYC).", "Our DFT code, r²SCAN single point (16 atoms, 1,152 k-points, spin-polarised): 2.2 min on 16 vCPUs (AMD EPYC).", "Together these used 61 vCPU-minutes."]}}